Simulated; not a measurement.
{"series": "infrared bands: on bare Si(100), with buckled dimers (p(2×2)): SiMe₃L dissociates at its bond to L", "what_changes": "the ligand L", "about": "These values are gathered from the members' own records, and the series may have further members that aren't given here. A pair of members is compared in the methods that have both. The methods disagree on it if two put it in opposite orders, each by more than any stated margin, and it's otherwise too close to tell if one is within that margin. Signs are counted likewise. A percentage is null where the mean size is within the margin. Agreement between methods doesn't show that they're right.", "quantities": [{"quantity": "the harmonic wavenumber of the mean C–H stretch of CH₃ on M, after the step, in cm⁻¹", "methods_and_checks": ["Plane-wave PAW DFT on slabs in VASP 6.6.1, with each method's force constants at its own minimum, for the atoms around the named group alone. In the quantity's name, M stands for an added group's central atom, A for one of the face's own atoms other than C, N, O or a chalcogen, and Hal for a halogen. A mean is over r²SCAN+rVV10's modes of that motion, by our code's assignment, whatever their phase or intensity, so neither it nor a highest mode need be where a member's band peaks. The other methods' modes are matched to those. Anharmonicity, which these values lack, lowers a stretch of H by about 4%, or more if it's hydrogen-bonded. Against 31 measured bands of groups on semiconductors, r²SCAN+rVV10's wavenumbers (with anharmonicity for stretches of H, and otherwise harmonic) are a median 0.6% off, or 12 cm⁻¹, with 12 too high. 30 are within 6%, and the worst is 7% off. Of 23 differences of 20 cm⁻¹ or more between like bands, 23 have the right sign, and their median error is 30%. That passed our marks, which were a median of 2.5%, nine in ten within 6%, four signs in five, and differences to 50%."], "members": [{"member": "Cl", "note": "Here it's the mean C–H stretch of CH₃ on Si.", "r²SCAN+rVV10": 3062.0, "rev-vdW-DF2": 2971.0, "PBEsol": 2996.0}, {"member": "NMe₂", "note": "Here it's the mean C–H stretch of CH₃ on Si.", "r²SCAN+rVV10": 3060.0, "rev-vdW-DF2": 2975.0, "PBEsol": 2995.0}], "agreement": {"margin": 10.0, "all methods": {"on_each_member's_sign": {"agree": 2, "disagree": 0}, "on_each_pair's_order": {"agree": 0, "disagree": 0, "too_close_to_tell": 1}}, "rev-vdW-DF2 against r²SCAN+rVV10": {"on_each_member's_sign": {"agree": 2, "disagree": 0}, "on_each_pair's_order": {"agree": 0, "disagree": 0, "too_close_to_tell": 1}, "mean_difference": -88.0, "mean_absolute_difference_as_percent_of_the_mean_size": 2.9, "mean_absolute_difference_in_changes_between_members_as_percent_of_their_mean_size": null}, "PBEsol against r²SCAN+rVV10": {"on_each_member's_sign": {"agree": 2, "disagree": 0}, "on_each_pair's_order": {"agree": 0, "disagree": 0, "too_close_to_tell": 1}, "mean_difference": -65.5, "mean_absolute_difference_as_percent_of_the_mean_size": 2.1, "mean_absolute_difference_in_changes_between_members_as_percent_of_their_mean_size": null}}}, {"quantity": "the harmonic wavenumber of the mean umbrella of CH₃ on M, after the step, in cm⁻¹", "methods_and_checks": ["Plane-wave PAW DFT on slabs in VASP 6.6.1, with each method's force constants at its own minimum, for the atoms around the named group alone. In the quantity's name, M stands for an added group's central atom, A for one of the face's own atoms other than C, N, O or a chalcogen, and Hal for a halogen. A mean is over r²SCAN+rVV10's modes of that motion, by our code's assignment, whatever their phase or intensity, so neither it nor a highest mode need be where a member's band peaks. The other methods' modes are matched to those. Anharmonicity, which these values lack, lowers a stretch of H by about 4%, or more if it's hydrogen-bonded. Against 31 measured bands of groups on semiconductors, r²SCAN+rVV10's wavenumbers (with anharmonicity for stretches of H, and otherwise harmonic) are a median 0.6% off, or 12 cm⁻¹, with 12 too high. 30 are within 6%, and the worst is 7% off. Of 23 differences of 20 cm⁻¹ or more between like bands, 23 have the right sign, and their median error is 30%. That passed our marks, which were a median of 2.5%, nine in ten within 6%, four signs in five, and differences to 50%."], "members": [{"member": "Cl", "note": "Here it's the mean umbrella of CH₃ on Si.", "r²SCAN+rVV10": 1257.0, "rev-vdW-DF2": 1229.0, "PBEsol": 1201.0}, {"member": "NMe₂", "note": "Here it's the mean umbrella of CH₃ on Si.", "r²SCAN+rVV10": 1254.0, "rev-vdW-DF2": 1226.0, "PBEsol": 1198.0}], "agreement": {"margin": 10.0, "all methods": {"on_each_member's_sign": {"agree": 2, "disagree": 0}, "on_each_pair's_order": {"agree": 0, "disagree": 0, "too_close_to_tell": 1}}, "rev-vdW-DF2 against r²SCAN+rVV10": {"on_each_member's_sign": {"agree": 2, "disagree": 0}, "on_each_pair's_order": {"agree": 0, "disagree": 0, "too_close_to_tell": 1}, "mean_difference": -28.0, "mean_absolute_difference_as_percent_of_the_mean_size": 2.2, "mean_absolute_difference_in_changes_between_members_as_percent_of_their_mean_size": null}, "PBEsol against r²SCAN+rVV10": {"on_each_member's_sign": {"agree": 2, "disagree": 0}, "on_each_pair's_order": {"agree": 0, "disagree": 0, "too_close_to_tell": 1}, "mean_difference": -56.0, "mean_absolute_difference_as_percent_of_the_mean_size": 4.5, "mean_absolute_difference_in_changes_between_members_as_percent_of_their_mean_size": null}}}]}